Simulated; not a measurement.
{"formula": "Y5Al2Se2", "space_group": "Cmce", "property": "plasma frequency and Fermi velocity", "method": {"name": "r²SCAN", "program": "The DFT code and BoltzTraP2 26.3.1", "known_error": "In our tests on 28 metals, its plasma frequencies missed the measured ones by 13% in the median and were mostly too high, most of all in the magnets Fe and FeSn, at 1.7 and 2.6 times the measured."}, "notes": ["BoltzTraP2 interpolated the bands from 538 irreducible k-points. The sums over the Fermi surface are at 300 K, without spin–orbit coupling. The plasma frequency is Drude's, unscreened. All electrons are taken to have one mean free path λ, which isn't calculated. Correlations that make electrons heavier are left out.", "These are the figures of the magnetic order that is given, and can change much with that order."], "caution": "The crystal's structure or ground state is in some doubt; see the notes after the results.", "values": {"plasma_frequency_eV": 1.75, "rms_fermi_velocity_1e5_m_per_s": 2.14, "resistivity_times_mean_free_path_1e-16_ohm_m2": 37.3, "lowest_plasma_frequency_eV": 1.52, "highest_plasma_frequency_eV": 1.93, "resistivity_times_mean_free_path_along_best_axis_1e-16_ohm_m2": 30.2, "resistivity_times_mean_free_path_along_worst_axis_1e-16_ohm_m2": 49.0, "spin_polarisation_of_current_percent": 61}, "structure": {"cell": {"a": 14.926, "b": 7.78, "c": 7.779}, "sites": [["Y", "4a", 0, 0, 0], ["Y", "16g", 0.138, 0.17, 0.3346], ["Al", "8f", 0, 0.1224, 0.6213], ["Se", "8d", 0.2008, 0, 0]], "relaxed_in": "r²SCAN", "starting_structure": "a calculated one from the Alexandria database"}, "ground_state": {"method": "r²SCAN", "program": "dft", "energy_above_hull_meV_per_atom": 68, "magnetic_order": "ferromagnetic"}, "notes_on_the_results": {"notes": ["The plasma frequency is 1.93 eV along b, 1.77 along c and 1.52 along a, with a root mean square of 1.75.", "The resistivity times λ is 30.2 × 10⁻¹⁶ Ω m² along b, 37.2 along c and 49.0 along a, with a harmonic mean of 37.3.", "The mean plasma frequency is 1.57 eV for the majority spin and 0.77 eV for the minority spin, which add in squares. In these sums the two spins have 0.43 and 0.21 states per eV and atom, with root-mean-square velocities of 2.34 and 1.66 × 10⁵ m/s. With one relaxation time, the current's spin polarisation is 61%, in favour of the majority spin.", "The remaining notes are on the crystal's structure and ground state.", "DFT often gives a metal weak moments that the real one lacks, so this one's may not be real."]}, "run_times": {"this_property": ["r²SCAN single point with band energies, 7 runs (18 atoms, 200 k-points, spin-polarised): from 40 s (bands at 39 k-points) to 2.0 min (bands at 320 k-points) on 16 vCPUs (AMD EPYC), summing to 9.8 min.", "BoltzTraP2, band interpolation and Boltzmann transport, 4 runs (18 atoms, 18 bands): from 4 s (39 irreducible k-points) to 7 s (538 irreducible k-points) on 4 vCPUs (AMD EPYC), summing to 19 s.", "Together these used 2.6 vCPU-hours."]}}